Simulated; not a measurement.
{"formula": "Cs4Au2HBr", "space_group": "P2/m", "property": "electric field gradients and quadrupole couplings", "method": {"name": "r²SCAN+rVV10", "program": "dft", "known_error": "These runs use's own PAW data, which differ from the ground state's."}, "notes": ["The gradients are for atoms at rest. Vzz is the tensor's principal value of largest size. A coupling is the size of eQVzz/h, for the isotope's tabulated quadrupole moment Q (Stone, IAEA, INDC(NDS)-0833, 2021). A site's number counts its element's sites in the structure's order.", "Spin–orbit coupling is left out, which can move the gradients at and beside Au. In our tests it moved some heavy elements' by next to nothing, and Bi's in Bi₂Se₃ by over half.", "Our tests had no ²H.", "The remaining notes are on the crystal's structure and ground state.", "In our tests on compounds of Rh, Ir, Pd, Pt or Au with oxygen or a halogen, the gap in r²SCAN+rVV10 was typically 30 to 50% narrower than HSE06's, which may itself be too wide."], "caution": "Some of these results are doubtful; see the notes after them.", "structure": {"cell": {"a": 8.559, "b": 4.926, "c": 8.663, "beta": 109.06}, "sites": [["Cs", "2m", 0.2298, 0, 0.731], ["Cs", "2n", 0.2368, 0.5, 0.26], ["Au", "1a", 0, 0, 0], ["Au", "1e", 0.5, 0.5, 0], ["H", "1f", 0, 0.5, 0.5], ["Br", "1g", 0.5, 0, 0.5]], "relaxed_in": "r²SCAN+rVV10", "starting_structure": "a calculated one from the Alexandria database"}, "values": {"sites": {"Cs1": {"Vzz_1e21_V_per_m2": -1.24, "asymmetry": 0.26, "isotope": "133Cs", "quadrupole_coupling_size_MHz": 0.103, "highest_NQR_line_MHz": 0.022}, "Cs2": {"Vzz_1e21_V_per_m2": 1.06, "asymmetry": 0.89, "isotope": "133Cs", "quadrupole_coupling_size_MHz": 0.088, "highest_NQR_line_MHz": 0.017}, "Au1": {"Vzz_1e21_V_per_m2": 1.75, "asymmetry": 0.81, "Vzz_axis": "at 44° to its shortest bond (to Cs)", "isotope": "197Au", "quadrupole_coupling_size_MHz": 23.1, "highest_NQR_line_MHz": 12.8}, "Au2": {"Vzz_1e21_V_per_m2": 1.26, "asymmetry": 0.88, "Vzz_axis": "at 43° to its shortest bond (to Cs)", "isotope": "197Au", "quadrupole_coupling_size_MHz": 16.6, "highest_NQR_line_MHz": 9.34}, "H": {"Vzz_1e21_V_per_m2": -0.008, "asymmetry": 0.17, "isotope": "2H", "quadrupole_coupling_size_MHz": 0.0005, "highest_NQR_line_MHz": 0.0004}, "Br": {"Vzz_1e21_V_per_m2": 0.69, "asymmetry": 0.72, "isotope": "79Br", "quadrupole_coupling_size_MHz": 5.18, "highest_NQR_line_MHz": 2.8}}}, "ground_state": {"method": "r²SCAN+rVV10", "program": "dft", "energy_above_hull_meV_per_atom": 87, "magnetic_order": "none"}, "notes_on_the_results": {"notes": ["By Löwdin's projections in the DFT code, Au1's d orbitals hold 9.81 electrons, and dxy + dx²−y² − (dxz + dyz)/2 − dz² is +0.01, with z along the axis of Vzz; Au2's d orbitals hold 9.84 electrons, and dxy + dx²−y² − (dxz + dyz)/2 − dz² is 0.00, with z along the axis of Vzz. These counts move charge from anions to cations, so they compare only between sites with like neighbours, and to about 0.03 electron. A positive imbalance makes Vzz more positive, but uneven p orbitals, which aren't counted, often outweigh it.", "The gradient at Au1 and Au2 is less sure than the known error says. Those of linear gold(I) were 11 to 38% too small, and those of square-planar gold(III) up to 1.9 mm/s off, most of all where the measured one is near zero.", "Where the asymmetry is near 1, Vzz's sign and axis say little."]}, "run_times": {"this_property": ["r²SCAN+rVV10 single point with electric field gradients (8 atoms, 120 k-points): 30 s on 4 vCPUs (Intel Xeon).", "r²SCAN+rVV10 single point (8 atoms, 120 k-points): 50 s on 4 vCPUs (Intel Xeon).", "Together these used 5.3 vCPU-minutes."]}}